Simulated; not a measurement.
{"formula": "Cs4Na2BiSb", "space_group": "P-6m2", "property": "relaxed structure and formation energy", "method": {"name": "r²SCAN+rVV10", "program": "dft"}, "notes": ["A learned potential took the relaxation's first steps, and DFT finished it. No distortion of lower symmetry was looked for, except any that an order of spins or orbitals brings, so the crystal may be unstable against one.", "The values with spin–orbit coupling rest on a further run, with no atom moved. All the others leave it out.", "The hull is built from a list of measured and predicted phases of these elements, in the same method. Most of those were relaxed by a learned potential and then loosely by DFT, which in a few left the potential's cell as it was.", "Without spin–orbit coupling, which lowers free atoms of Tl, Pb, Bi and Po, the cohesive energy is too high.", "A label such as Cs1 counts that element's sites, in the structure's order.", "Our list of phases has no other structure of this formula, so none was compared.", "Its two gaps alone don't show whether spin–orbit coupling has inverted the bands.", "Without spin–orbit coupling, the gap in r²SCAN+rVV10 of a compound of Pb, Bi or Po can be far wider than the real one, as it is in PbTe and Bi₂Te₃.", "With spin–orbit coupling a gap in r²SCAN+rVV10 is usually too narrow, unless the bands are inverted, so it needn't be nearer the real one than the gap without."], "caution": "Some of these results are doubtful; see the notes after them.", "structure": {"cell": {"a": 5.81, "c": 12.424}, "sites": [["Cs", "2g", 0, 0, 0.3378], ["Cs", "2h", "1/3", "2/3", 0.1665], ["Na", "1e", "2/3", "1/3", 0], ["Na", "1f", "2/3", "1/3", 0.5], ["Bi", "1a", 0, 0, 0], ["Sb", "1d", "1/3", "2/3", 0.5]], "relaxed_in": "r²SCAN+rVV10", "before_relaxation": {"source": "a calculated one from the Open Quantum Materials Database", "space_group": "P-6m2", "cell": {"a": 5.815, "c": 12.766}, "sites": [["Cs", "2g", 0, 0, 0.3419], ["Cs", "2h", "1/3", "2/3", 0.164], ["Na", "1e", "2/3", "1/3", 0], ["Na", "1f", "2/3", "1/3", 0.5], ["Bi", "1a", 0, 0, 0], ["Sb", "1d", "1/3", "2/3", 0.5]]}}, "values": {"formation_energy_eV_per_atom": -0.551, "energy_above_hull_meV_per_atom": 1, "cohesive_energy_eV_per_atom": 1.89, "band_gap_eV": 0.64, "gap_is_direct": true, "least_direct_gap_eV": 0.64, "density_g_per_cm3": 4.15, "volume_Å3_per_atom": 45.41, "magnetic_order": "none", "formation_energy_with_spin_orbit_eV_per_atom": -0.55, "band_gap_with_spin_orbit_eV": 0.28, "least_direct_gap_with_spin_orbit_eV": 0.28, "dimensions_of_bonding": 3, "is_polar": false, "nearest_neighbours_Å": {"Na–Bi": 3.35, "Na–Sb": 3.35, "Cs–Na": 3.91, "Cs–Sb": 3.91}, "neighbours": {"Cs1": "3 Sb at 3.91 Å, 3 Na at 3.91 Å, 4 Cs (3 at 3.97 and 1 at 4.03 Å) and 1 Bi at 4.20 Å", "Cs2": "3 Na at 3.94 Å, 3 Bi at 3.94 Å, 4 Cs (3 at 3.97 and 1 at 4.14 Å) and 1 Sb at 4.14 Å", "Na1": "3 Bi at 3.35 Å and 6 Cs at 3.94 Å", "Na2": "3 Sb at 3.35 Å and 6 Cs at 3.91 Å", "Bi": "3 Na at 3.35 Å and 8 Cs (6 at 3.94 and 2 at 4.20 Å)", "Sb": "3 Na at 3.35 Å and 8 Cs (6 at 3.91 and 2 at 4.14 Å)"}, "lowest_mixture_of_other_formulas": [{"formula": "Cs3Bi", "space_group": "Fm-3m", "share_of_atoms": 0.5, "formation_energy_eV_per_atom": -0.538, "structure_is_from": "the Materials Project"}, {"formula": "Na3Sb", "space_group": "P6_3/mmc", "share_of_atoms": 0.25, "formation_energy_eV_per_atom": -0.56, "structure_is_from": "the Materials Project"}, {"formula": "Cs2NaSb", "space_group": "P6_3/mmc", "share_of_atoms": 0.25, "formation_energy_eV_per_atom": -0.574, "structure_is_from": "OQMD"}], "energy_above_that_mixture_meV_per_atom": 1}, "notes_on_the_results": {"notes": ["With a gap as narrow as this crystal's, r²SCAN+rVV10 can put the wrong valley lowest, as it does in Ge.", "The formation energy is relative to bcc Cs, bcc Na, rhombohedral Bi and rhombohedral Sb.", "The relaxed crystal is itself among the listed phases, one from OQMD.", "No moments survive from a start with parallel spins.", "The band gap is direct, at Γ."], "on_the_method": {"known_error": "On compounds with a large volume per atom in our tests, it missed measured formation enthalpies by 0.06 eV per atom and volumes by 1.7% on average. Its competing phases and elements may have used any of our builds. Put on one zero, their energies agreed within 0.13 meV per atom in nine of ten, but about one magnetic run in fifty ended in another state."}}, "run_times": {"relaxation_and_ground_state": ["The learned potential PET-MAD, first guess at the structure, which DFT may not use (8 atoms): 11 s on 4 vCPUs (AMD EPYC).", "r²SCAN+rVV10 single point, 2 runs (8 atoms): 12 s (50 k-points) and 17 s (32 k-points, spin-polarised) on 4 vCPUs (Intel Xeon).", "r²SCAN+rVV10 relaxation (8 atoms, 75 k-points, 6 steps): 21 s on 4 vCPUs (Intel Xeon).", "r²SCAN+rVV10 relaxation (8 atoms, 147 k-points, 3 steps): 15 s on 16 vCPUs (Intel Xeon).", "r²SCAN+rVV10 single point with band energies (8 atoms, 81 k-points, bands at 56 k-points): 13 s on 16 vCPUs (Intel Xeon).", "r²SCAN+rVV10 single point with band energies (8 atoms, 81 k-points, bands at 3 k-points): 11 s on 4 vCPUs (Intel Xeon).", "r²SCAN+rVV10+SOC single point with band energies, 2 runs (8 atoms, 50 k-points): 11 s (bands at 10 k-points) and 18 s (with a search for the band edges over many further k-points) on 16 vCPUs (Intel Xeon).", "Together these used 20 vCPU-minutes."]}}